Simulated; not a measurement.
{"formula": "Cs5Rb2Au5", "space_group": "C2/m", "property": "electric field gradients and quadrupole couplings", "method": {"name": "r²SCAN", "program": "dft", "known_error": "These runs use's own PAW data, which differ from the ground state's."}, "notes": ["The gradients are for atoms at rest. Vzz is the tensor's principal value of largest size. A coupling is the size of eQVzz/h, for the isotope's tabulated quadrupole moment Q (Stone, IAEA, INDC(NDS)-0833, 2021). A site's number counts its element's sites in the structure's order.", "Spin–orbit coupling is left out, which can move the gradients at and beside Au. In our tests it moved some heavy elements' by next to nothing, and Bi's in Bi₂Se₃ by over half."], "caution": "Some of these results are doubtful; see the notes after them.", "values": {"sites": {"Cs1": {"Vzz_1e21_V_per_m2": 8.69, "asymmetry": 0.24, "isotope": "133Cs", "quadrupole_coupling_size_MHz": 0.721, "highest_NQR_line_MHz": 0.154}, "Cs2": {"Vzz_1e21_V_per_m2": 4.51, "asymmetry": 0.33, "isotope": "133Cs", "quadrupole_coupling_size_MHz": 0.374, "highest_NQR_line_MHz": 0.079}, "Cs3": {"Vzz_1e21_V_per_m2": 3.87, "asymmetry": 0.31, "isotope": "133Cs", "quadrupole_coupling_size_MHz": 0.321, "highest_NQR_line_MHz": 0.068}, "Rb": {"Vzz_1e21_V_per_m2": -1.41, "asymmetry": 0.95, "isotope": "87Rb", "quadrupole_coupling_size_MHz": 4.57, "highest_NQR_line_MHz": 2.6}, "Au1": {"Vzz_1e21_V_per_m2": -7.72, "asymmetry": 0.12, "Vzz_axis": "at 31° to its shortest bond (to Rb)", "isotope": "197Au", "quadrupole_coupling_size_MHz": 102, "highest_NQR_line_MHz": 51.2}, "Au2": {"Vzz_1e21_V_per_m2": -3.32, "asymmetry": 1.0, "isotope": "197Au", "quadrupole_coupling_size_MHz": 43.9, "highest_NQR_line_MHz": 25.4}, "Au3": {"Vzz_1e21_V_per_m2": -2.38, "asymmetry": 0.41, "Vzz_axis": "at 31° to its shortest bond (to Rb)", "isotope": "197Au", "quadrupole_coupling_size_MHz": 31.4, "highest_NQR_line_MHz": 16.1}}}, "structure": {"cell": {"a": 16.785, "b": 4.932, "c": 14.835, "beta": 106.04}, "sites": [["Cs", "2a", 0, 0, 0], ["Cs", "4i", 0.1587, 0, 0.5489], ["Cs", "4i", 0.2411, 0, 0.849], ["Rb", "4i", 0.464, 0, 0.716], ["Au", "2d", 0, 0.5, 0.5], ["Au", "4i", 0.1892, 0, 0.308], ["Au", "4i", 0.3813, 0, 0.0778]], "relaxed_in": "r²SCAN", "starting_structure": "a calculated one from the Alexandria database"}, "ground_state": {"method": "r²SCAN", "program": "dft", "energy_above_hull_meV_per_atom": 51, "magnetic_order": "none"}, "notes_on_the_results": {"notes": ["By Löwdin's projections in the DFT code, Au1's d orbitals hold 9.85 electrons, and dxy + dx²−y² − (dxz + dyz)/2 − dz² is −0.02, with z along the axis of Vzz; Au2's d orbitals hold 9.87 electrons, and dxy + dx²−y² − (dxz + dyz)/2 − dz² is −0.01, with z along the axis of Vzz; Au3's d orbitals hold 9.84 electrons, and dxy + dx²−y² − (dxz + dyz)/2 − dz² is −0.01, with z along the axis of Vzz. These counts move charge from anions to cations, so they compare only between sites with like neighbours, and to about 0.03 electron. A positive imbalance makes Vzz more positive, but uneven p orbitals, which aren't counted, often outweigh it.", "The gradient at Au1, Au2 and Au3 is less sure than the known error says. Those of linear gold(I) were 11 to 38% too small, and those of square-planar gold(III) up to 1.9 mm/s off, most of all where the measured one is near zero.", "At Cs1, Cs2, Cs3 and Rb, a coarser mesh of k-points may change the gradient by up to a quarter, or by 0.04 × 10²¹ V/m² where it is small.", "Where the asymmetry is near 1, Vzz's sign and axis say little."]}, "run_times": {"this_property": ["r²SCAN single point with electric field gradients (12 atoms, 400 k-points): 43 s on 16 vCPUs (Intel Xeon).", "r²SCAN single point with electric field gradients on a coarser k-mesh as a check (12 atoms, 160 k-points): 75 s on 4 vCPUs (Intel Xeon).", "r²SCAN single point (12 atoms, 160 k-points): 1.7 min on 16 vCPUs (Intel Xeon).", "Together these used 44 vCPU-minutes."]}}